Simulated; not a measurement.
{"formula": "Ba2NiRuO6", "space_group": "R-3m", "property": "relaxed structure and formation energy", "method": {"name": "r²SCAN+U (U = 2.4 eV on Ni)", "program": "dft", "known_error": "On oxides and halides with a U in our tests, it missed measured formation enthalpies by 0.03 eV per atom and volumes by 1% on average. Its competing phases and elements may have used any of our builds. Put on one zero, their energies agreed within 0.13 meV per atom in nine of ten, but about one magnetic run in fifty ended in another state."}, "notes": ["A learned potential took the relaxation's first steps, and DFT finished it. No distortion of lower symmetry was looked for, except any that an order of spins or orbitals brings, so the crystal may be unstable against one.", "The hull is built from a list of measured and predicted phases of these elements, in the same method. Most of those were relaxed by a learned potential and then loosely by DFT, which in a few left the potential's cell as it was.", "The energies of the metals with a U, and of O₂, F₂ and Cl₂, each have a shift that is fitted to measured formation enthalpies.", "The states at the Fermi level are averaged over about 0.1 eV.", "A label such as Ba1 counts that element's sites, in the structure's order.", "The formation energy is relative to bcc Ba, Ni's fitted energy, hcp Ru and O₂'s fitted energy.", "The calculation leaves out spin–orbit coupling, which is strong on Ru, and can change or remove the moments, and with them the order and any gap.", "r²SCAN+U can choose the wrong magnetic order, or give one to a crystal that really has none."], "caution": "Some of these results are doubtful; see the notes after them.", "structure": {"cell": {"a": 5.735, "c": 28.278}, "sites": [["Ba", "6c", 0, 0, 0.1266], ["Ba", "6c", 0, 0, 0.2871], ["Ni", "6c", 0, 0, 0.4083], ["Ru", "3a", 0, 0, 0], ["Ru", "3b", 0, 0, 0.5], ["O", "18h", 0.1542, 0.8458, 0.4588], ["O", "18h", 0.1589, 0.8411, 0.0389]], "relaxed_in": "r²SCAN+U (U = 2.4 eV on Ni)", "before_relaxation": {"source": "a calculated one from the Alexandria database", "space_group": "R-3m", "cell": {"a": 5.813, "c": 28.632}, "sites": [["Ba", "6c", 0, 0, 0.1273], ["Ba", "6c", 0, 0, 0.2865], ["Ni", "6c", 0, 0, 0.4082], ["Ru", "3a", 0, 0, 0], ["Ru", "3b", 0, 0, 0.5], ["O", "18h", 0.1549, 0.8451, 0.4588], ["O", "18h", 0.1587, 0.8413, 0.0389]]}}, "values": {"formation_energy_eV_per_atom": -2.061, "energy_above_hull_meV_per_atom": 31, "band_gap_eV": 0.0, "states_at_fermi_level_per_eV_per_atom": 0.64, "unenhanced_sommerfeld_coefficient_mJ_per_K2_per_mol_of_atoms": 1.5, "density_g_per_cm3": 6.56, "volume_Å3_per_atom": 13.42, "magnetic_order": "ferromagnetic", "kind_of_order_is_decided_in_this_method": true, "net_moment_μB_per_formula_unit": 4.0, "dimensions_of_bonding": 3, "is_polar": false, "nearest_neighbours_Å": {"Ru–O": 1.92, "Ni–O": 2.01, "Ba–O": 2.86}, "neighbours": {"Ba1 and Ba2": "12 O at 2.86 to 2.97 Å", "Ni": "6 O (3 at 2.01 and 3 at 2.09 Å) [NiO₆ octahedron, angles 79 to 97°]", "Ru1 and Ru2": "6 O at 1.92 Å [RuO₆ octahedron]", "O1 and O2": "1 Ru at 1.92 Å, 1 Ni at 2.01 to 2.09 Å (Ru–O–Ni 80 to 176°) and 4 Ba at 2.86 to 2.97 Å"}, "shortest_distances_of_other_pairs_Å": {"Ni–Ru": 2.59, "Ba–Ni": 3.41, "Ba–Ru": 3.5}, "lowest_mixture_of_other_formulas": [{"formula": "Ba3NiRu2O9", "space_group": "P6_3/mmc", "share_of_atoms": 0.75, "formation_energy_eV_per_atom": -2.164, "structure_is_from": "the Materials Project"}, {"formula": "BaNiO3", "space_group": "P6_3/mmc", "share_of_atoms": 0.25, "formation_energy_eV_per_atom": -1.875, "structure_is_from": "the Materials Project"}], "energy_above_that_mixture_meV_per_atom": 31}, "notes_on_the_results": {"notes": ["Through its 12 O, Ba1 shares faces with 7 Ba, 3 Ni and 4 Ru, and corners with 9 Ba and 3 Ni. Through its 12 O, Ba2 shares faces with 7 Ba, 4 Ni and 3 Ru, and corners with 9 Ba and 3 Ru. Through its 6 O, Ni shares faces with 7 Ba and 1 Ru, and corners with 3 Ba and 3 Ru. Through its 6 O, Ru1 shares faces with 8 Ba, and corners with 6 Ni. Through its 6 O, Ru2 shares faces with 6 Ba and 2 Ni, and corners with 6 Ba.", "Another structure of this formula, one from Alexandria in space group Fm-3m, lies 9 meV per atom below the crystal. That structure has a formation energy of −2.071 eV per atom and 12.9 Å³ per atom, and is listed with 10 atoms in its primitive cell. On its own mesh of k-points, that structure's gap is zero in r²SCAN+U (a full calculation may find another magnetic order, and a gap that differs by about 1 eV).", "The Ru ions lie on a symmetry axis and, by a rough count from the net moment, may have their d level partly filled. Uniform strains that split it led to no clearly lower state, but no run started from a Jahn–Teller distortion that alternates from ion to ion. So r²SCAN+U could have missed a gap that needs such a distortion, or an order of the orbitals or charges.", "Occupations of the d shells' natural orbitals, out of 1 for each spin, with U = 2.4 eV on Ni: Ni, majority 1.00, 0.99 × 2, 0.98 × 2 and minority 0.99 × 2, 0.97, 0.17 × 2.", "The electrons with a U may settle in several states, and this is the lowest that a search found in this cell.", "The crystal comes out as a metal with its U, which suits insulators: a U favours moments, and an order of charges or orbitals that would open a gap can be missed."]}, "run_times": {"relaxation_and_ground_state": ["The learned potential PET-OMat, first guess at the structure, which DFT may not use (20 atoms): 7 s on 4 vCPUs (Intel Xeon).", "r²SCAN+U single point, 11 runs (20 atoms): from 10 s (25 k-points, spin-polarised, light settings) to 34 s (108 k-points, spin-polarised, light settings) on 4 vCPUs (AMD EPYC), summing to 3.5 min.", "r²SCAN+U single point, 17 runs (spin-polarised): from 10 s (20 atoms, 128 k-points, light settings) to 5.0 min (80 atoms, 128 k-points) on 16 vCPUs (AMD EPYC), summing to 13 min.", "r²SCAN+U search for the lowest filling of the orbitals, 2 runs (20 atoms, 16 k-points, spin-polarised, light settings): 12 to 36 s each on 4 vCPUs (AMD EPYC).", "r²SCAN+U relaxation, 4 runs (spin-polarised): from 34 s (20 atoms, 196 k-points, 6 steps) to 5.0 min (80 atoms, 40 k-points, 10 steps) on 16 vCPUs (AMD EPYC), summing to 7.9 min.", "r²SCAN+U single point with band energies, 2 runs (20 atoms, 512 k-points, spin-polarised): 47 s (bands at 44 k-points) and 55 s (bands at 98 k-points) on 16 vCPUs (AMD EPYC).", "Together these used 6.3 vCPU-hours."]}}